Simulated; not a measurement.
{"formula": "VO", "space_group": "Pmmn", "property": "sound speeds, the Debye temperature, and rough estimates of the thermal conductivity", "method": {"name": "Christoffel's equation for sound, starting from the crystal as relaxed in revTPSS", "program": "VASP 6.6.1", "run_in": "revTPSS", "by_quantity": ["Debye temperature, longitudinal speed of sound, transverse speed of sound: revTPSS, from the elastic constants"], "in_general": "The elastic constants, from strained cells in the ground state's own method, give the speeds and the Debye temperature. Cahill's model gives the conductivity of a glass, and Slack's formula a rough one for the crystal, with no scattering calculated and the anharmonicity guessed from Poisson's ratio. In our test on 51 measured crystals, with r²SCAN's elastic constants, Slack's was typically off by a factor of 2.6, either way. The ground state's own program gives the stresses. Our own scripts fit the elastic constants to them, and apply the published formulas.", "caveats": ["Real VO has many of both its V and its O sites empty. This is the ideal structure, with none empty."]}, "values": {"longitudinal_sound_speed_of_a_polycrystal_in_km/s": 7.1, "shear_sound_speed_of_a_polycrystal_in_km/s": 3.59, "Debye_mean_of_the_sound_speeds_in_km/s": 3.5, "highest_sound_speed_in_any_direction_in_km/s": 9.43, "lowest_sound_speed_in_any_direction_in_km/s": 1.85, "acoustic_impedance_of_a_polycrystal_in_MRayl": 42.1, "Debye_temperature_from_the_elastic_constants_in_K": 494, "least_lattice_thermal_conductivity_at_300_K_by_Cahill's_model_in_W/(m_K)": 1.39, "lattice_thermal_conductivity_at_300_K_by_Slack's_formula_in_W/(m_K)": 8.9}, "structure": {"origin_choice": 2, "cell": {"a": 3.169, "b": 4.17, "c": 2.838}, "sites": [["V", "2a", 0.25, 0.25, 0.1899], ["O", "2b", 0.25, 0.75, 0.3063]], "relaxed_in": "revTPSS", "starting_structure": "a calculated one from the Materials Project"}, "notes_on_the_results": {"notes": ["Sound, from the elastic constants by VASP's revTPSS: in a polycrystal 7.10 km/s lengthwise and 3.59 in shear, from a bulk modulus of 197 GPa, a shear modulus of 76.3 GPa and a density of 5.93 g/cm³. Its acoustic impedance is 42.1 MRayl.", "The three waves' speeds in km/s are 8.42, 6.25 and 1.85 along a; 8.79, 1.92 and 1.85 along b; 6.93, 6.25 and 1.92 along c. Over all directions they range from 1.85 to 9.43.", "Debye temperature: 494 K, from a mean speed of 3.50 km/s, which is over the single crystal's directions and weights the slowest waves most.", "Cahill's model gives 1.39 W/(m K) at 300 K for the conductivity that its lattice would have as a glass, which is roughly the least that it could have.", "Slack's formula gives 8.9 W/(m K) at 300 K, for 4 atoms in the primitive cell and a Grüneisen parameter of 1.96, which is only guessed from Poisson's ratio, 0.33. No scattering of phonons was calculated."]}, "run_times": {"this_calculation": ["The learned potential PET-OMat, finite-difference Hessian to precondition DFT's relaxation, 7 runs (8 atoms): 8 to 10 s each on 4 vCPUs (AMD EPYC), summing to 63 s.", "VASP, revTPSS relaxation in a fixed cell for the elastic constants, 7 runs (8 atoms, 630 k-points, spin-polarised): from 4.2 min (2 steps) to 20 min (5 steps) on 16 vCPUs, summing to 91 min.", "Together these used 24 vCPU-hours."]}}